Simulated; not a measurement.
{"formula": "Pt7Zn12", "space_group": "Pbam", "property": "surface energy and work function", "of": {"face": "(1 0 0)", "terminations": ["Zn, with 2 Zn at 0.15 Å beneath it as cut", "Zn, with 3 Zn at 0.36 Å beneath it as cut"]}, "method": {"name": "r²SCAN on a slab", "program": "dft", "known_error": "In our r²SCAN tests, work functions were 0.2 eV too low on average and up to 0.7 (37 faces of 16 crystals), and five elements' mean surface energies within 21% of measurement; compounds' are untested."}, "notes": ["The surface stress is rough: in our test on one face of a metal, it went from 0.8 to 1.9 N/m with the mesh and the thickness.", "The cut breaks 32.5 Pt–Zn (2.59 to 3.04 Å) and 15.0 Zn–Zn (2.60 to 3.24 Å) bonds per nm², for the two new faces together.", "The slab's two sides differ, so its energy and stress are their means, and any pair of numbers is in the order of the terminations.", "The slab is bare and stoichiometric. A learned potential (PET-OMat) chose its cut and starting positions, from which r²SCAN relaxed it, with its middle held. A reconstruction may have been missed, and no other thickness was tried.", "The values leave out spin–orbit coupling."], "structure": {"cell": {"a": 6.953, "b": 28.817, "c": 2.774}, "sites": [["Pt", "2a", 0, 0, 0], ["Pt", "4g", 0.0058, 0.1442, 0], ["Pt", "4g", 0.0381, 0.7188, 0], ["Pt", "4g", 0.0369, 0.5675, 0], ["Zn", "4h", 0.1236, 0.0713, 0.5], ["Zn", "4h", 0.1309, 0.6433, 0.5], ["Zn", "4h", 0.1399, 0.216, 0.5], ["Zn", "4h", 0.183, 0.492, 0.5], ["Zn", "4h", 0.2278, 0.8006, 0.5], ["Zn", "4h", 0.2547, 0.8986, 0.5]], "relaxed_in": "r²SCAN", "starting_structure": "a measured one from the Crystallography Open Database", "slab": {"atoms": 76, "thickness_A": 13.9, "surface_cell": {"a": 2.77, "b": 28.82, "gamma": 90.0}}}, "values": {"mean_surface_energy_J_per_m2": 1.2, "work_function_eV": [4.23, 4.49], "mean_tensile_surface_stress_averaged_over_directions_N_per_m": 2.1, "outer_atoms_move_out_from_slab_middle_A": [{"Zn": -0.21}, {"Zn": -0.11}]}, "ground_state": {"method": "r²SCAN", "program": "dft", "energy_above_hull_meV_per_atom": 1, "magnetic_order": "none"}, "notes_on_the_results": {"notes": ["Relaxing forms new Pt–Zn bonds of 2.69 Å in place of severed ones.", "Another cut of this face gives 1.19 J/m²."]}, "run_times": {"this_property": ["The learned potential PET-OMat, first guess at the structure, which DFT may not use (38 atoms): 11 s on 4 vCPUs (AMD EPYC).", "The learned potential PET-OMat, screening and relaxations of candidate slabs, 5 runs: from 82 s (at most 112 atoms, 1 face) to 4.0 min (at most 112 atoms, 5 faces) on 16 vCPUs (Intel Xeon), summing to 11 min.", "r²SCAN relaxation in a fixed cell, 5 runs (cell with vacuum): from 64 s (38 atoms, 78 k-points, 4 steps) to 5.2 min (76 atoms, 26 k-points, 4 steps) on 16 vCPUs, summing to 16 min.", "r²SCAN single point, 8 runs: from 73 s (38 atoms, 160 k-points, cell with vacuum) to 5.7 min (76 atoms, 40 k-points, cell with vacuum) on 16 vCPUs, summing to 23 min.", "Together these used 13 vCPU-hours.", "These runs were for 5 cuts of its faces together."]}}